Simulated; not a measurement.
{"formula": "Co3TeO6", "space_group": "R3", "property": "dielectric response", "method": {"name": "r²SCAN+U (U = 2.3 eV on Co) finite displacements for the vibrations and the Born charges, by forces and Berry phases, and HSE06 perturbation theory for the electronic permittivity, at 0 K, in its magnetic order", "program": "dft", "known_error": "In our tests of this method on magnetic insulators in which HSE06 gave a value, most of them with a U, the electronic permittivity was typically 5% from the measured one (12 crystals, whose mean errors reached 10%), and the static one typically 7% (15, many measured at room temperature, whose mean errors reached 21%)."}, "notes": ["Perturbation theory here doesn't take r²SCAN with spin, so the electronic permittivity is HSE06's, on the same structure.", "The indices and the reflectance, at normal incidence, hold well below the gap and above the vibrations, and the polarisability is by Clausius and Mossotti's relation. A single permittivity is a mean over directions, and the single index and the reflectance follow from the mean electronic permittivity. The principal indices are listed lowest first, and the birefringence is their spread.", "Tensors have x along a and y in the plane of a and b, and a Born tensor is that of the atom at its site's listed position, with a row for each direction of the field. An element's sites are numbered in the structure's order.", "The listed frequencies are harmonic, at Γ and transverse, with each degenerate set given once. Stability away from Γ wasn't calculated.", "The static permittivity is for a cell that keeps its shape, so it leaves out any part from a piezoelectric strain.", "The values leave out spin–orbit coupling.", "The remaining notes are on the crystal's structure and ground state.", "In our tests on oxides, the gap in r²SCAN with a U missed measured ones by 0.5 eV on average, and was about as often too wide as too narrow.", "r²SCAN+U can choose the wrong magnetic order, or give one to a crystal that really has none."], "caution": "The crystal's structure or ground state is in some doubt; see the notes after the results.", "structure": {"cell": {"a": 5.208, "c": 13.8}, "sites": [["Co", "3a", 0, 0, 0], ["Co", "3a", 0, 0, 0.2141], ["Co", "3a", 0, 0, 0.4925], ["Te", "3a", 0, 0, 0.7029], ["O", "9b", 0.033, 0.3347, 0.7736], ["O", "9b", 0.0468, 0.6756, 0.2802]], "relaxed_in": "r²SCAN+U (U = 2.3 eV on Co)", "starting_structure": "a calculated one from the Open Quantum Materials Database"}, "values": {"static_permittivity": 11.5, "electronic_permittivity": 4.29, "ionic_permittivity": 7.2, "refractive_index": 2.07, "principal_refractive_indices": [2.036, 2.088, 2.088], "birefringence": 0.052, "reflectance_below_the_gap": 0.122, "electronic_polarisability_Å3_per_formula_unit": 13.5, "static_permittivity_tensor": [[9.86, 0, 0], [0, 9.86, 0], [0, 0, 14.8]], "electronic_permittivity_tensor": [[4.36, 0, 0], [0, 4.36, 0], [0, 0, 4.15]], "born_charges_e": [{"site": "Co1", "mean": 2.15, "tensor": [[2.33, 0.08, 0], [-0.08, 2.33, 0], [0, 0, 1.79]]}, {"site": "Co2", "mean": 2.43, "tensor": [[2.38, -0.18, 0], [0.18, 2.38, 0], [0, 0, 2.54]]}, {"site": "Co3", "mean": 2.28, "tensor": [[2.18, 0.11, 0], [-0.11, 2.18, 0], [0, 0, 2.48]]}, {"site": "Te", "mean": 5.15, "tensor": [[5.21, 0.07, 0], [-0.07, 5.21, 0], [0, 0, 5.02]]}, {"site": "O1", "mean": -2.0, "tensor": [[-1.89, 0.12, 0.33], [0.11, -2.19, -0.34], [0.41, -0.43, -1.92]]}, {"site": "O2", "mean": -2.0, "tensor": [[-2.24, -0.02, -0.28], [0.05, -1.74, 0.34], [-0.22, 0.37, -2.02]]}], "infrared_active_frequencies_cm-1": [134, 186, 193, 210, 211, 249, 261, 311, 355, 404, 421, 430, 496, 517, 561, 618, 638, 676], "permittivity_that_each_adds": [0.29, 0.03, 0.11, 2.28, 0.08, 0.25, 0.67, 0.12, 0.39, 0.01, 0.17, 1.51, 0.63, 0.16, 0.06, 0.2, 0.24, 0.0], "other_optical_frequencies_cm-1": [], "highest_polar_longitudinal_frequency_cm-1": 703}, "ground_state": {"method": "r²SCAN+U", "program": "dft", "energy_above_hull_meV_per_atom": 7, "magnetic_order": "antiferromagnetic", "kind_of_order_is_decided_in_this_method": false}, "notes_on_the_results": {"notes": ["Of the 7.20 that the ions add to the mean permittivity, 2.28 comes from the vibration at 210 cm⁻¹ (kinetic energy 62% Co and 35% O), 1.51 from that at 430 cm⁻¹ (83% O) and 0.67 from that at 261 cm⁻¹ (77% O and 20% Co). The lowest vibration that adds 0.1 or more is at 134 cm⁻¹ (82% Co and 15% Te), and adds 0.29. The polar vibrations' mean frequency, weighted by what each adds and taken over inverse squares, is 261 cm⁻¹.", "The lowest optical vibration's kinetic energy is 82% Co and 15% Te, and the highest one's 100% O.", "For comparison, the crystal was relaxed again and calculated wholly in PBEsol, with a U of 3.32 eV on Co. Its volume there is 0.9% smaller. Its gap on the k-mesh is then 1.17 eV. That gives a mean electronic permittivity of 5.62 and a static one of 13.0, with the lowest vibration at 132 cm⁻¹. That relaxation, and any run in PBEsol with phonons or Berry phases, count in this record's times, but not in its values.", "The remaining notes are on the crystal's structure and ground state.", "The crystal lies 7 meV per atom above another structure of this formula, a measured one (COD 2015468) in space group C2/c.", "The magnetic order is undecided, since the lowest states are too close to rank with confidence.", "The gap depends on the order: in r²SCAN+U and on the same k-points, another state, with a net moment of 3.0 μB per formula unit, has a gap that is 0.21 eV narrower."]}, "run_times": {"this_property": ["r²SCAN+U finite-difference Γ-point phonons with their ground state (20 atoms, 75 k-points, spin-polarised): 7.3 min on 16 vCPUs (AMD EPYC).", "r²SCAN+U single point with Berry-phase polarisation, 21 runs (20 atoms, 6×6×6 k-mesh, spin-polarised): 25 s to 2.1 min each on 16 vCPUs, summing to 27 min.", "HSE06 single point (20 atoms, 25 k-points, spin-polarised): 3.0 min on 16 vCPUs (AMD EPYC).", "HSE06 DFPT permittivity and Born charges with their ground state (20 atoms, 25 k-points, further k-points of its own for the field's response, spin-polarised): 2.8 min on 32 vCPUs (AMD EPYC).", "PBEsol+U single point, 4 runs (20 atoms, spin-polarised): from 8 s (32 k-points, light settings) to 15 s (49 k-points) on 4 vCPUs (AMD EPYC), summing to 44 s.", "PBEsol+U single point (20 atoms, 196 k-points, spin-polarised): 12 s on 16 vCPUs (AMD EPYC).", "PBEsol+U search for the lowest filling of the orbitals, 2 runs (20 atoms, 16 k-points, spin-polarised, light settings): 6 to 40 s each on 4 vCPUs (AMD EPYC).", "PBEsol+U relaxation (20 atoms, 49 k-points, spin-polarised, 6 steps): 13 s on 16 vCPUs (AMD EPYC).", "PBEsol+U single point with band energies, 2 runs (20 atoms, 196 k-points, spin-polarised): 14 s (bands at 17 k-points) and 23 s (bands at 47 k-points) on 16 vCPUs (AMD EPYC).", "PBEsol+U DFPT Γ-point phonons, permittivity and Born charges with their ground state (20 atoms, 108 k-points, 144-point k-mesh for the field's response in a reduced basis, spin-polarised): 54 min on 16 vCPUs (AMD EPYC).", "Together these used 26 vCPU-hours."]}}